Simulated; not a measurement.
{"material": "amorphous SiO₂/largely crystalline HfO₂ with an oxide layer of 75% Gd and 25% Ba", "family": "dipole layers between amorphous silica and largely crystalline hafnia", "design": {"dopant": "Ba", "codopant": "Gd", "share": 75}, "added_cations_1e14_per_cm2": {"Ba": 1.81, "Gd": 5.44}, "method": "Learned potentials made this structure. NEP89 quenched the two films, and PET-MAD relaxed them, and then, with every mass set to 25 u, melted the middle of the stack at 5000 K, held it at 3200 K for 4.5 ps, cooled it to 1400 K in 9 ps and then to 100 K, and relaxed it. r²SCAN in VASP at 420 eV (PAW, Γ point, dipole correction) then relaxed it for up to 12 steps, towards 0.12 eV/Å. Atoms tagged 0 stayed where the potentials put them, and those tagged 2 moved as one body. A threshold shift is the vacuum step of a blank, which is the same stack with a layer of HfO₂, less this stack's. The learned potential is poor for open 4f shells, so it melted Y in place of Gd, and only the DFT relaxation tells the two apart. There Gd is trivalent, with its 4f electrons held in the core, so their levels are left out of the gap. Our DFT code has no PAW file of Eu, Gd or Yb with 4f in the core, so VASP calculated these cells. The undoped ones are our DFT code's.", "check_against_measurements": "This method missed its check: for six elements, differences between mean shifts were 0.32 V off, where 0.25 was allowed and predicting no change gives 0.44. That supports a large change's direction, and not its size. The other quantities are unchecked. No measured shift was compared for Ba. Measured with Gd alone, in other stacks: about −0.35 V from a cap of unknown dose, though +0.11 V without the gate's silicon overlayer (Caraveo-Frescas et al., Applied Physics Letters, 2012).", "limits": "There is no silicon channel, gate metal or fixed charge, and the layer was put at the interface by hand. The potentials have no explicit long-range electrostatics. PET-MAD's energies favour large dipoles more than r²SCAN's do, so it probably exaggerates differences between layers. The slab's free faces can set its gap. The melt's height is fixed by an assumed volume for each oxide, which the added thickness mostly repeats.", "note": "This is one small glass. Its step scatters from glass to glass by 0.6 to 1.2 V, depending on the layer, so only the mean of many is a prediction. A state's shares are of its weight inside VASP's PAW spheres, and another division would give other shares.", "zero_of_the_shifts": "The blank only adds HfO₂ to HfO₂, which should shift nothing, yet its vacuum step lies 0.26 ± 0.05 V from that of the stack with no layer, for an unknown cause. So the zero of these shifts is unsure by about that much, and those from the blank were mostly more negative than the measured ones.", "threshold_shift_of_all_cells_V": {"mean": -0.857, "standard_error": 0.074, "cells": 128, "mean_from_the_stack_with_no_layer": -0.592}, "r2SCAN": {"vacuum_step_hafnia_less_silica_eV": -1.421, "slab_gap_eV": 4.481, "highest_filled_state_shares": {"Si": 0.0, "O": 0.95, "Hf": 0.05, "Ba": 0.0, "Gd": 0.0}, "lowest_empty_state_shares": {"Si": 0.0, "O": 0.18, "Hf": 0.71, "Ba": 0.01, "Gd": 0.1}, "threshold_shift_V": -0.374, "largest_force_left_eV_per_angstrom": 0.161, "dopants": {"Ba": {"effective_coordination_number": 4.99, "oxygen_bond_angstrom": 2.693, "share_of_its_oxygens_on_Si": 0.22, "share_of_its_oxygens_on_Hf": 0.78}, "Gd": {"effective_coordination_number": 4.99, "oxygen_bond_angstrom": 2.266, "share_of_its_oxygens_on_Si": 0.32, "share_of_its_oxygens_on_Hf": 0.64}}, "Si_O_Si_bridges": 44, "oxygens_on_one_Si": 8, "O_O_bonds": 0}, "structure_from_the_learned_potentials": {"cell_angstrom": [10.5, 10.5, 29.0], "elements": "Si O O Si O O Si O O O O O O O O O O O Si Si O Si O O O O Si Si O O Si O O Si Si O Si O Si Si O O O O Si Si O O O O O O O Si Si O O O Si Si Si O O Si O O O Si O O O Si O O O O Hf O O O O Hf O O O O Hf O O O O O O Hf O Hf O O Hf O O O O Hf Hf Hf Hf Hf O Hf Hf Hf Hf O Hf Hf Hf O Hf O O O O Hf O Hf O O O O O O O O O O Hf O O Hf O Hf O O O O Ba Ba O Gd O Gd O O O Gd O O Gd Gd O O Gd", "tags": "0010011010001101100100001001101110110010011110000110110111001001011101011112112111121122221212222122122211212111212211221112211122121222112221121111111111111111111", "positions_angstrom": [[9.808, 4.388, 5.911], [6.827, 3.411, 7.705], [6.977, 9.367, 12.178], [0.954, 9.727, 6.358], [6.502, 7.398, 5.362], [4.392, 7.027, 10.166], [2.892, 4.367, 8.922], [2.878, 5.903, 8.267], [9.601, 10.349, 11.887], [0.759, 0.532, 5.372], [5.803, 4.938, 5.914], [9.678, 7.114, 7.366], [4.814, 7.966, 12.734], [3.648, 9.478, 11.017], [9.866, 4.404, 7.526], [2.988, 8.436, 8.768], [4.564, 5.051, 18.071], [4.779, 7.23, 7.199], [6.358, 0.833, 6.346], [10.486, 0.293, 10.608], [8.28, 4.0, 5.516], [10.03, 7.358, 5.803], [0.396, 3.266, 5.418], [7.738, 0.859, 7.245], [6.342, 4.68, 9.947], [0.888, 8.255, 5.677], [6.811, 3.658, 6.108], [8.202, 10.426, 12.694], [8.522, 10.067, 14.216], [4.859, 0.7, 7.062], [0.2, 4.452, 8.858], [10.288, 7.417, 11.815], [8.706, 5.344, 11.116], [3.263, 0.778, 7.497], [5.844, 3.4, 9.059], [1.566, 3.89, 8.183], [3.914, 7.117, 8.542], [10.159, 9.804, 7.38], [7.081, 5.231, 11.294], [6.037, 6.415, 6.557], [4.265, 3.652, 8.524], [1.006, 8.988, 13.78], [5.8, 2.078, 9.988], [0.24, 5.922, 9.588], [3.794, 7.856, 11.47], [0.844, 1.93, 6.223], [7.196, 6.24, 7.716], [6.655, 10.052, 5.365], [10.175, 5.834, 5.236], [1.049, 3.498, 12.615], [10.38, 3.472, 10.099], [2.39, 1.992, 6.786], [8.664, 7.548, 9.685], [2.631, 9.691, 9.702], [7.415, 8.677, 5.759], [7.408, 1.322, 12.511], [1.043, 1.472, 10.976], [3.151, 0.63, 9.12], [9.21, 0.554, 7.892], [8.287, 7.394, 8.134], [1.14, 3.11, 11.085], [6.299, 2.237, 5.502], [8.869, 8.301, 5.115], [9.637, 6.569, 10.602], [10.222, 1.77, 7.423], [6.923, 7.429, 14.165], [6.665, 4.354, 12.549], [6.474, 7.847, 12.713], [7.6, 8.695, 7.402], [9.295, 0.524, 9.504], [2.43, 9.941, 7.026], [0.987, 7.596, 12.957], [6.278, 4.371, 15.641], [7.393, 5.58, 17.857], [6.252, 5.506, 20.26], [6.281, 8.956, 23.874], [6.372, 3.834, 17.51], [2.794, 5.341, 20.242], [2.782, 8.959, 23.876], [10.131, 2.416, 19.202], [1.603, 2.526, 16.393], [2.89, 9.319, 18.402], [1.108, 10.385, 18.248], [4.527, 6.553, 21.871], [4.696, 8.032, 18.772], [1.955, 7.647, 18.908], [4.526, 2.555, 23.447], [9.779, 6.517, 23.832], [1.029, 9.278, 22.062], [2.779, 3.704, 23.885], [2.769, 2.457, 19.306], [6.277, 1.262, 23.818], [0.781, 6.402, 14.031], [2.78, 10.393, 22.342], [1.021, 1.307, 21.862], [6.281, 10.394, 22.345], [4.525, 1.303, 21.862], [8.169, 2.908, 17.866], [9.78, 10.397, 22.348], [9.781, 8.961, 23.88], [9.72, 5.138, 20.294], [4.53, 9.276, 22.056], [8.03, 1.306, 21.866], [4.531, 7.809, 23.452], [1.138, 1.258, 19.777], [8.156, 1.661, 19.582], [1.027, 2.555, 23.452], [2.935, 3.733, 17.361], [6.274, 3.704, 23.875], [0.931, 5.944, 19.481], [8.121, 6.216, 19.574], [10.173, 3.008, 17.118], [8.032, 7.81, 23.453], [3.041, 4.782, 15.696], [6.277, 5.144, 22.351], [2.778, 5.145, 22.358], [4.493, 6.231, 19.684], [2.857, 10.479, 20.205], [1.03, 7.811, 23.457], [9.777, 1.265, 23.823], [2.942, 9.64, 16.384], [4.588, 0.129, 18.259], [9.887, 4.27, 15.669], [9.779, 5.147, 22.359], [8.033, 6.555, 21.87], [8.131, 0.083, 16.091], [9.79, 0.146, 20.272], [6.256, 0.142, 20.222], [8.03, 4.029, 22.065], [8.033, 9.278, 22.06], [1.121, 4.563, 18.067], [2.78, 6.516, 23.828], [9.791, 1.269, 16.149], [2.775, 1.262, 23.813], [1.028, 4.031, 22.07], [6.282, 6.514, 23.823], [6.288, 9.382, 18.613], [7.675, 8.156, 19.326], [4.525, 4.027, 22.06], [8.027, 2.558, 23.452], [9.777, 3.706, 23.884], [4.58, 1.552, 19.695], [6.259, 2.63, 19.494], [1.025, 6.558, 21.874], [6.726, 6.809, 11.524], [4.86, 1.408, 13.706], [8.892, 6.627, 15.625], [4.839, 6.611, 15.596], [9.66, 9.09, 16.518], [0.859, 10.152, 15.611], [8.032, 0.151, 18.257], [6.542, 2.874, 14.032], [9.86, 6.933, 18.59], [2.505, 3.887, 10.475], [4.606, 2.523, 17.246], [4.785, 0.658, 15.966], [6.351, 9.464, 16.575], [2.382, 7.353, 12.052], [9.765, 9.077, 18.685], [5.408, 0.788, 11.653], [1.062, 9.651, 10.099], [6.806, 1.528, 15.785], [1.243, 4.362, 14.51]]}, "structure_after_r2SCAN": {"cell_angstrom": [10.5, 10.5, 29.0], "elements": "Si O O Si O O Si O O O O O O O O O O O Si Si O Si O O O O Si Si O O Si O O Si Si O Si O Si Si O O O O Si Si O O O O O O O Si Si O O O Si Si Si O O Si O O O Si O O O Si O O O O Hf O O O O Hf O O O O Hf O O O O O O Hf O Hf O O Hf O O O O Hf Hf Hf Hf Hf O Hf Hf Hf Hf O Hf Hf Hf O Hf O O O O Hf O Hf O O O O O O O O O O Hf O O Hf O Hf O O O O Ba Ba O Gd O Gd O O O Gd O O Gd Gd O O Gd", "tags": "0010011010001101100100001001101110110010011110000110110111001001011101011112112111121122221212222122122211212111212211221112211122121222112221121111111111111111111", "positions_angstrom": [[9.808, 4.388, 5.911], [6.827, 3.411, 7.705], [7.033, 9.293, 12.017], [0.954, 9.727, 6.358], [6.502, 7.398, 5.362], [4.428, 7.019, 10.131], [2.893, 4.365, 8.906], [2.878, 5.903, 8.267], [9.691, 10.215, 11.828], [0.759, 0.532, 5.372], [5.803, 4.938, 5.914], [9.678, 7.114, 7.366], [4.877, 7.955, 12.67], [3.632, 9.436, 10.999], [9.866, 4.404, 7.526], [3.015, 8.437, 8.733], [4.773, 4.795, 17.869], [4.779, 7.23, 7.199], [6.358, 0.833, 6.346], [10.52, 0.228, 10.549], [8.28, 4.0, 5.516], [10.03, 7.358, 5.803], [0.396, 3.266, 5.418], [7.738, 0.859, 7.245], [6.343, 4.652, 9.905], [0.888, 8.255, 5.677], [6.811, 3.658, 6.108], [8.243, 10.354, 12.517], [8.44, 10.096, 14.071], [4.859, 0.7, 7.062], [0.211, 4.43, 8.844], [10.334, 7.375, 11.79], [8.727, 5.324, 11.074], [3.263, 0.778, 7.497], [5.841, 3.384, 9.028], [1.575, 3.881, 8.157], [3.914, 7.117, 8.542], [10.159, 9.804, 7.38], [7.1, 5.202, 11.228], [6.037, 6.415, 6.557], [4.265, 3.652, 8.524], [1.149, 8.998, 13.622], [5.803, 2.031, 9.888], [0.27, 5.897, 9.57], [3.825, 7.818, 11.44], [0.844, 1.93, 6.223], [7.196, 6.24, 7.716], [6.655, 10.052, 5.365], [10.175, 5.834, 5.236], [1.064, 3.355, 12.574], [10.387, 3.43, 10.068], [2.39, 1.992, 6.786], [8.694, 7.547, 9.678], [2.638, 9.667, 9.675], [7.415, 8.677, 5.759], [7.518, 1.257, 12.197], [1.086, 1.407, 10.88], [3.18, 0.611, 9.12], [9.21, 0.554, 7.892], [8.287, 7.394, 8.134], [1.154, 3.044, 11.031], [6.299, 2.237, 5.502], [8.869, 8.301, 5.115], [9.668, 6.552, 10.574], [10.222, 1.77, 7.423], [7.034, 7.364, 14.024], [6.681, 4.348, 12.49], [6.535, 7.798, 12.598], [7.6, 8.695, 7.402], [9.297, 0.503, 9.498], [2.43, 9.941, 7.026], [1.06, 7.571, 12.893], [6.394, 4.224, 15.442], [7.518, 5.335, 17.61], [6.474, 5.28, 20.018], [6.489, 8.777, 23.596], [6.561, 3.533, 17.248], [2.982, 5.26, 19.952], [2.991, 8.779, 23.598], [10.354, 2.258, 19.019], [1.778, 2.32, 16.251], [3.071, 9.146, 18.171], [1.338, 10.287, 17.957], [4.735, 6.374, 21.593], [4.83, 7.809, 18.52], [1.872, 7.64, 18.675], [4.734, 2.376, 23.17], [9.987, 6.338, 23.554], [1.237, 9.098, 21.784], [2.987, 3.525, 23.607], [2.97, 2.295, 19.127], [6.485, 1.083, 23.54], [0.866, 6.408, 14.003], [2.988, 10.214, 22.064], [1.23, 1.128, 21.584], [6.489, 10.214, 22.067], [4.733, 1.123, 21.584], [8.409, 2.779, 17.732], [9.988, 10.218, 22.07], [9.989, 8.781, 23.602], [9.928, 4.984, 20.033], [4.738, 9.096, 21.778], [8.238, 1.127, 21.588], [4.739, 7.63, 23.174], [1.354, 1.094, 19.524], [8.388, 1.482, 19.379], [1.235, 2.376, 23.174], [3.121, 3.544, 17.204], [6.482, 3.525, 23.597], [1.095, 5.81, 19.228], [8.297, 5.994, 19.276], [10.355, 2.913, 16.974], [8.24, 7.63, 23.175], [3.246, 4.602, 15.553], [6.486, 4.965, 22.073], [2.986, 4.965, 22.08], [4.742, 6.009, 19.434], [3.039, 10.292, 19.951], [1.238, 7.632, 23.179], [9.985, 1.086, 23.545], [3.156, 9.46, 16.186], [4.776, -0.092, 18.053], [10.017, 4.172, 15.544], [9.987, 4.968, 22.081], [8.241, 6.376, 21.592], [8.301, 0.02, 15.976], [10.018, -0.03, 20.019], [6.428, -0.077, 19.987], [8.238, 3.85, 21.787], [8.241, 9.099, 21.782], [1.328, 4.412, 17.843], [2.988, 6.337, 23.55], [9.916, 1.22, 15.956], [2.983, 1.083, 23.535], [1.236, 3.852, 21.792], [6.49, 6.334, 23.545], [6.475, 9.187, 18.392], [7.842, 7.917, 19.027], [4.733, 3.847, 21.782], [8.236, 2.379, 23.174], [9.985, 3.527, 23.606], [4.78, 1.36, 19.439], [6.469, 2.393, 19.254], [1.233, 6.379, 21.596], [6.727, 6.774, 11.394], [5.061, 1.316, 13.576], [8.994, 6.53, 15.496], [5.034, 6.418, 15.481], [9.828, 9.047, 16.284], [1.084, 10.208, 15.473], [8.217, -0.035, 18.092], [6.796, 2.736, 13.862], [9.986, 6.651, 18.225], [2.502, 3.864, 10.45], [4.745, 2.298, 17.118], [4.949, 0.48, 15.763], [6.556, 9.342, 16.377], [2.436, 7.249, 11.993], [10.059, 8.841, 18.443], [5.439, 0.68, 11.5], [1.068, 9.586, 10.018], [6.967, 1.536, 15.825], [1.387, 4.342, 14.413]]}, "run_times": ["melt and quench of 2 cells with the learned potential PET-MAD, 64 runs (163 atoms): 2,073 to 5,103 s each on 4 vCPUs (AMD EPYC, Intel Xeon).", "r²SCAN relaxation in VASP, 128 runs (163 atoms): 1,079 to 4,768 s each on 16 vCPUs (AMD EPYC, Intel Xeon).", "HSE06 single point in VASP, 4 runs (163 atoms): 1,829 to 2,457 s each on 16 vCPUs (AMD EPYC, Intel Xeon)."]}